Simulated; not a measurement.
{"formula": "Si3N4", "space_group": "P6_3/m", "property": "relaxed structure and formation energy", "method": {"name": "r²SCAN", "program": "dft", "known_error": "On compounds other than oxides and halides in our tests, it missed measured formation enthalpies by 0.06 eV per atom and volumes by 1.6% on average. Its competing phases and elements may have used one too. Put on one zero, their energies agreed within 0.13 meV per atom in nine of ten, but about one magnetic run in fifty ended in another state."}, "notes": ["A learned potential took the relaxation's first steps, and DFT finished it. No distortion of lower symmetry was looked for, except any that an order of spins or orbitals brings, so the crystal may be unstable against one.", "The hull is built from a list of measured and predicted phases of these elements, in the same method. Most of those were relaxed by a learned potential and then loosely by DFT, which in a few left the potential's cell as it was.", "A label such as N1 counts that element's sites, in the structure's order.", "The formation energy is relative to diamond Si and N₂ molecules.", "The gap in r²SCAN is typically 20 to 30% too narrow, by our tests."], "values": {"formation_energy_eV_per_atom": -1.283, "energy_above_hull_meV_per_atom": 0, "cohesive_energy_eV_per_atom": 6.02, "band_gap_eV": 4.99, "gap_is_direct": false, "least_direct_gap_eV": 5.21, "density_g_per_cm3": 3.2, "volume_Å3_per_atom": 10.4, "magnetic_order": "none", "dimensions_of_bonding": 3, "is_polar": false, "nearest_neighbours_Å": {"Si–N": 1.73}, "neighbours": {"Si": "4 N (2 at 1.73 and 2 at 1.74 Å) [SiN₄ tetrahedron, angles 107 to 114°]", "N1": "3 Si at 1.73 Å", "N2": "3 Si (1 at 1.73 and 2 at 1.74 Å)"}, "shortest_distances_of_other_pairs_Å": {"Si–Si": 2.91}, "lowest_mixture_of_other_formulas": [{"formula": "Si2N3", "space_group": "Cmc2_1", "share_of_atoms": 0.857, "formation_energy_eV_per_atom": -0.815, "structure_is_from": "the Materials Project"}, {"formula": "Si3N2", "space_group": "Pm-3m", "share_of_atoms": 0.143, "formation_energy_eV_per_atom": -0.588, "structure_is_from": "the Materials Project"}], "energy_above_that_mixture_meV_per_atom": -500}, "measured": ["Measured at 295 K: a = 7.604 Å and c = 2.906 Å (Acta Crystallographica B, 2004; COD 2102550). The relaxed volume is 0.1% larger. In the measured cell, the relaxed fractional coordinates put every atom within 0.01 Å of its measured place.", "The measured enthalpy of formation is −1.226 eV per atom, at 298.15 K, by fluorine combustion calorimetry, taken here to be of the form with space group P6_3/m (O’Hare et al., Journal of Materials Research, 1997).", "The measured bulk modulus is 270 GPa (quoted by Xu et al., Physical Review B, 2011).", "The measured highest Raman-active phonon that isn't an LO mode is 1047 cm⁻¹, by Raman spectroscopy (quoted by Cai et al., arXiv:1107.3213, 2011).", "The measured isotropic chemical shift of its Si atoms is −48.7 ppm, relative to tetramethylsilane, by NMR (quoted by Ponomarev and Kroll, Materials, 2018).", "The measured elastic constants are C₁₁ = 433 GPa, C₁₂ = 195 GPa, C₁₃ = 127 GPa, C₃₃ = 574 GPa and C₄₄ = 108 GPa, at room temperature, on a single crystal (quoted by Yousefpour and Bhattacharya, arXiv:2612.09144, 2026).", "The measured elastic constant C₆₆ is 119 GPa (quoted by Sevik and Bulutay, arXiv:cond-mat/0610176, 2006).", "A measured enthalpy of formation is usually for about 298 K, and from the elements in their standard states. It includes zero-point motion and the heat that the compound and its elements take up from 0 K, which a calculated formation energy leaves out.", "Measured on Si3N4 (amorphous): band gap 5.0 eV (approximate value).", "Measured on Si3N4 (cubic spinel, Fd-3m): band gap 4.8 eV (powder, soft X-ray absorption and emission spectroscopy).", "Measured on Si3N4 (amorphous): band gap 5.0 eV (298 K).", "Measured on Si3N4 (γ, spinel, Fd-3m): band gap 5.05 eV.", "Measured on Si3N4 (γ, spinel, Fd-3m): band gap 5.05 eV (direct).", "Measured on Si3N4 (hexagonal): cohesive energy 5.93 eV per atom (atomization energy from thermochemical data at 298 K).", "Measured on Si3N4 (α, P31c): cohesive energy 3993.2 kJ/mol, or 5.9124 eV per atom.", "Measured: density 3.187 g/cm³ (β, theoretical density from lattice).", "Measured: density 3.19 g/cm³ (β, hexagonal, theoretical density).", "Measured: density 3.19 g/cm³ (β, x-ray diffraction).", "Measured: formation enthalpy -828 kJ/mol (powder, 298.15 K, fluorine combustion calorimetry).", "Measured: formation enthalpy -828 kJ/mol, or -1.226 eV/atom (powder, 298.15 K, fluorine combustion calorimetry).", "Measured: volume 10.40 Å³/atom (295 K, diffraction).", "Measured: volume 10.39 Å³/atom (200 K, diffraction)."], "structure": {"cell": {"a": 7.606, "c": 2.906}, "sites": [["Si", "6h", 0.1755, 0.4061, 0.25], ["N", "2c", "1/3", "2/3", 0.25], ["N", "6h", 0.3303, 0.2991, 0.25]], "relaxed_in": "r²SCAN", "before_relaxation": {"source": "a measured one from the Crystallography Open Database", "space_group": "P6_3/m", "cell": {"a": 7.604, "c": 2.906}, "sites": [["Si", "6h", 0.1746, 0.4061, 0.25], ["N", "2c", "1/3", "2/3", 0.25], ["N", "6h", 0.3302, 0.2997, 0.25]]}}, "notes_on_the_results": {"notes": ["Through its 4 N, Si shares corners with 8 Si (Si–N–Si 114 to 123°).", "Another structure of this formula, one from the Materials Project in space group P31c, lies 3 meV per atom above the crystal, which counts as a tie, and has nearly the same volume.", "The relaxed crystal is itself among the listed phases, one from the Materials Project, and the Materials Project or the COD lists a sample in its space group.", "No moments survive from a start with parallel spins.", "The band gap is indirect, from a point near k = (0, 0, 0.17) to Γ. The least direct gap lies at Γ. Here k is in the reciprocal axes of the conventional cell."]}, "run_times": {"relaxation_and_ground_state": ["r²SCAN single point, 2 runs (14 atoms): 7 s (72 k-points, spin-polarised) and 8 s (325 k-points) on 4 vCPUs (Intel Xeon).", "r²SCAN relaxation (14 atoms, 72 k-points, 4 steps): 6 s on 4 vCPUs (Intel Xeon).", "r²SCAN single point with band energies, 2 runs (14 atoms, 72 k-points): 5 s (bands at 9 k-points) and 15 s (bands at 65 k-points) on 4 vCPUs (Intel Xeon).", "Together these used 2.7 vCPU-minutes."]}}